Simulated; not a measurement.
{"formula": "Ag2BeSnSe4", "space_group": "I-4", "property": "dielectric response", "method": {"name": "r²SCAN perturbation theory for the field, and r²SCAN+rVV10 finite displacements for the vibrations, at 0 K", "program": "dft"}, "notes": ["In our tests on crystals that have gaps under 1.5 eV and no Pb or Bi, the electronic permittivity was up to 40% off.", "The indices and the reflectance, at normal incidence, hold well below the gap and above the vibrations, and the polarisability is by Clausius and Mossotti's relation. A single permittivity is a mean over directions, and the single index and the reflectance follow from the mean electronic permittivity. The principal indices are listed lowest first, and the birefringence is their spread.", "Tensors have x along a and y in the plane of a and b, and a Born tensor is that of the atom at its site's listed position, with a row for each direction of the field. An element's sites are numbered in the structure's order.", "The listed frequencies are harmonic, at Γ and transverse, with each degenerate set given once. Stability away from Γ wasn't calculated.", "The static permittivity is for a cell that keeps its shape, so it leaves out any part from a piezoelectric strain.", "The values leave out spin–orbit coupling.", "The remaining notes are on the crystal's structure and ground state.", "r²SCAN+rVV10 puts Cu's and Ag's filled d levels too high, so such a compound's gap is typically 0.6 to 1.1 eV too narrow, and can close."], "caution": "Some of these results are doubtful; see the notes after them.", "structure": {"cell": {"a": 5.965, "c": 10.844}, "sites": [["Ag", "2a", 0, 0, 0], ["Ag", "2c", 0, 0.5, 0.25], ["Be", "2b", 0, 0, 0.5], ["Sn", "2d", 0, 0.5, 0.75], ["Se", "8g", 0.2159, 0.227, 0.6127]], "relaxed_in": "r²SCAN+rVV10", "starting_structure": "a calculated one from the Alexandria database"}, "values": {"static_permittivity": 11.0, "electronic_permittivity": 8.28, "ionic_permittivity": 2.68, "refractive_index": 2.88, "principal_refractive_indices": [2.877, 2.877, 2.879], "birefringence": 0.002, "reflectance_below_the_gap": 0.234, "electronic_polarisability_Å3_per_formula_unit": 32.6, "static_permittivity_tensor": [[10.9, 0, 0], [0, 10.9, 0], [0, 0, 11.1]], "electronic_permittivity_tensor": [[8.28, 0, 0], [0, 8.28, 0], [0, 0, 8.29]], "born_charges_e": [{"site": "Ag1", "mean": 1.15, "tensor": [[1.26, -0.07, 0], [0.07, 1.26, 0], [0, 0, 0.94]]}, {"site": "Ag2", "mean": 1.2, "tensor": [[1.25, 0.1, 0], [-0.1, 1.25, 0], [0, 0, 1.09]]}, {"site": "Be", "mean": 1.77, "tensor": [[1.78, -0.58, 0], [0.58, 1.78, 0], [0, 0, 1.76]]}, {"site": "Sn", "mean": 3.05, "tensor": [[2.93, -0.04, 0], [0.04, 2.93, 0], [0, 0, 3.29]]}, {"site": "Se", "mean": -1.79, "tensor": [[-1.71, 0.12, -0.18], [-0.17, -1.9, -0.57], [-0.28, -0.4, -1.77]]}], "infrared_active_frequencies_cm-1": [23, 54, 58, 83, 139, 148, 159, 168, 230, 234, 434, 468], "permittivity_that_each_adds": [0.15, 0.07, 0.05, 0.18, 0.63, 0.45, 0.06, 0.01, 0.38, 0.17, 0.18, 0.36], "other_optical_frequencies_cm-1": [154, 173, 199], "highest_polar_longitudinal_frequency_cm-1": 484}, "ground_state": {"method": "r²SCAN+rVV10", "program": "dft", "energy_above_hull_meV_per_atom": 15, "magnetic_order": "none"}, "notes_on_the_results": {"notes": ["The least direct gap is only 0.87 eV in r²SCAN, whose gaps are usually too narrow, so the electronic permittivity and the figures that follow from it may be too large. In our tests r²SCAN's ε∞ was 7% above measurement in GaAs, but 29% in Cu₂O, whose band edge has d states.", "Of the 2.68 that the ions add to the mean permittivity, 0.63 comes from the vibration at 139 cm⁻¹ (kinetic energy 54% Se and 35% Ag), 0.45 from that at 148 cm⁻¹ (66% Se, 23% Ag and 11% Sn) and 0.38 from that at 230 cm⁻¹ (60% Se and 40% Sn). The lowest vibration that adds 0.1 or more is at 23 cm⁻¹ (65% Ag and 32% Se), and adds 0.15. The polar vibrations' mean frequency, weighted by what each adds and taken over inverse squares, is 80 cm⁻¹.", "The lowest optical vibration's kinetic energy is 65% Ag and 32% Se, and the highest one's 94% Be."], "on_the_method": {"known_error": "In our tests against measurements, in r²SCAN, electronic permittivities over 5, in transition metals' compounds, were typically 16% too high (12 crystals), and static ones under 20 in those compounds were 13% off (10, mostly measured at room temperature)."}}, "run_times": {"this_property": ["r²SCAN+rVV10 finite-difference Γ-point phonons with their ground state (8 atoms, 128 k-points): 94 s on 16 vCPUs (AMD EPYC).", "r²SCAN DFPT permittivity and Born charges with their ground state (8 atoms, 128 k-points, 9×9×9 k-mesh for the density and further k-points of its own for the field's response): 70 s on 16 vCPUs (AMD EPYC).", "Together these used 44 vCPU-minutes."]}}